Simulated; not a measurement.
{"formula": "Ag3Zn7Ga", "space_group": "P3m1", "property": "plasma frequency and Fermi velocity", "method": {"name": "r²SCAN", "program": "The DFT code and BoltzTraP2 26.3.1", "known_error": "In our tests on 28 metals, its plasma frequencies missed the measured ones by 13% in the median and were mostly too high, most of all in the magnets Fe and FeSn, at 1.7 and 2.6 times the measured."}, "notes": ["BoltzTraP2 interpolated the bands from 885 irreducible k-points. The sums over the Fermi surface are at 300 K, without spin–orbit coupling. The plasma frequency is Drude's, unscreened. All electrons are taken to have one mean free path λ, which isn't calculated. Correlations that make electrons heavier are left out."], "structure": {"cell": {"a": 5.541, "c": 6.651}, "sites": [["Ag", "3d", 0.1663, 0.8337, 0], ["Zn", "1a", 0, 0, 0.3339], ["Zn", "3d", 0.5033, 0.4967, 0.3308], ["Zn", "3d", 0.8317, 0.1683, 0.663], ["Ga", "1b", "1/3", "2/3", 0.6644]], "relaxed_in": "r²SCAN", "starting_structure": "a calculated one from the Alexandria database"}, "values": {"plasma_frequency_eV": 6.7, "rms_fermi_velocity_1e5_m_per_s": 10.1, "resistivity_times_mean_free_path_1e-16_ohm_m2": 11.9, "lowest_plasma_frequency_eV": 6.38, "highest_plasma_frequency_eV": 6.85, "resistivity_times_mean_free_path_along_best_axis_1e-16_ohm_m2": 11.4, "resistivity_times_mean_free_path_along_worst_axis_1e-16_ohm_m2": 12.9}, "ground_state": {"method": "r²SCAN", "program": "dft", "energy_above_hull_meV_per_atom": 99, "magnetic_order": "none"}, "notes_on_the_results": {"notes": ["The plasma frequency is 6.85 eV in the ab plane and 6.38 along c, with a root mean square of 6.70. On their own k-mesh, these sums have 0.27 states per eV and atom at the Fermi level.", "The resistivity times λ is 11.4 × 10⁻¹⁶ Ω m² in the ab plane and 12.9 along c, with a harmonic mean of 11.9."]}, "run_times": {"this_property": ["r²SCAN single point with band energies (11 atoms, 288 k-points, bands at 60 k-points): 60 s on 4 vCPUs (Intel Xeon).", "r²SCAN single point with band energies, 6 runs (11 atoms, 288 k-points): from 9 s (bands at 131 k-points) to 77 s (bands at 320 k-points) on 16 vCPUs, summing to 3.9 min.", "BoltzTraP2, band interpolation and Boltzmann transport, 4 runs (11 atoms, 7 bands): from 15 s (394 irreducible k-points) to 23 s (885 irreducible k-points) on 4 vCPUs (AMD EPYC), summing to 81 s.", "Together these used 72 vCPU-minutes."]}}